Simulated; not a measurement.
{"formula": "Cu3SbS4", "space_group": "I-42m", "property": "a calculation that gave no result", "of": {"calculation": "a core-hole calculation", "settings": {"element": "Cu", "functional": "hse06"}}, "method": {"name": "a core-hole calculation in HSE06, for the crystal as relaxed in r²SCAN", "program": "dft"}, "notes": ["The remaining notes are on the crystal's structure and ground state.", "r²SCAN puts Cu's and Ag's filled d levels too high, so such a compound's gap is typically 0.6 to 1.1 eV too narrow, and can close."], "structure": {"cell": {"a": 5.371, "c": 10.741}, "sites": [["Cu", "2a", 0, 0, 0], ["Cu", "4d", 0, 0.5, 0.25], ["Sb", "2b", 0, 0, 0.5], ["S", "8i", 0.238, 0.238, 0.1317]], "relaxed_in": "r²SCAN", "starting_structure": "a measured one from the Crystallography Open Database"}, "ground_state": {"method": "r²SCAN", "program": "dft", "energy_above_hull_meV_per_atom": 15, "magnetic_order": "none"}, "notes_on_the_results": {"notes": ["The DFT code gave no binding energy for this hole."]}, "run_times": {"this_calculation": ["HSE06 single point (8 atoms, 128 k-points): 41 s on 16 vCPUs (AMD EPYC).", "HSE06 ΔSCF core-level binding energy from a ground state and a spin-polarised core-hole run (64 atoms, 16 k-points): 32 min on 32 vCPUs (AMD EPYC).", "Together these used 17 vCPU-hours."]}}